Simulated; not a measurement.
{"formula": "Mn12Fe17", "space_group": "I-43m", "property": "relaxed structure and formation energy", "method": {"name": "r²SCAN", "program": "dft", "known_error": "On magnetic metals in our tests, it missed measured formation enthalpies by 0.08 eV per atom and volumes by 2% on average. Its competing phases and elements may have used any of our builds. Put on one zero, their energies agreed within 0.13 meV per atom in nine of ten, but about one magnetic run in fifty ended in another state."}, "notes": ["A learned potential took the relaxation's first steps, and DFT finished it. No distortion of lower symmetry was looked for, except any that an order of spins or orbitals brings, so the crystal may be unstable against one.", "The hull is built from a list of measured and predicted phases of these elements, in the same method. Most of those were relaxed by a learned potential and then loosely by DFT, which in a few left the potential's cell as it was.", "In our tests the cohesive energies of 22 transition metals missed by 0.4 eV per atom on average, and a compound carries its elements' errors in proportion.", "The states at the Fermi level are averaged over about 0.1 eV.", "A label such as Fe1 counts that element's sites, in the structure's order.", "The formation energy is relative to antiferromagnetic δ-Mn (lower in r²SCAN than its usual form) and ferromagnetic bcc Fe.", "Our list of phases has no other structure of this formula, so none was compared.", "r²SCAN puts the magnetic metals Cr, Fe and Co too low in energy beside many of their compounds, so one that has been made can seem unstable, most of all where that element is among its competing phases. In our tests, the formation energies of CoSb, Co₂P, Zr₂Co, HfCo₂, FeGe, FeSi and Cr₃Si lay about 0.1 to 0.2 eV per atom above measured ones, but those of Pt's alloys with Cr or Fe (CrPt₃, FePt, FePt₃ and Fe₃Pt) lay about as far below.", "r²SCAN can give a metal moments that are too large, or that the real one lacks, and can choose the wrong order.", "r²SCAN's large moments on Mn made several metals' volumes over 5% too large in our tests."], "caution": "Some of these results are doubtful; see the notes after them.", "values": {"formation_energy_eV_per_atom": 0.18, "energy_above_hull_meV_per_atom": 180, "cohesive_energy_eV_per_atom": 3.89, "band_gap_eV": 0.0, "states_at_fermi_level_per_eV_per_atom": 0.75, "unenhanced_sommerfeld_coefficient_mJ_per_K2_per_mol_of_atoms": 1.78, "density_g_per_cm3": 7.44, "volume_Å3_per_atom": 12.38, "magnetic_order": "ferrimagnetic", "kind_of_order_is_decided_in_this_method": true, "net_moment_μB_per_formula_unit": 45.8, "dimensions_of_bonding": 3, "is_polar": false, "nearest_neighbours_Å": {"Mn–Mn": 2.29, "Mn–Fe": 2.41, "Fe–Fe": 2.54}, "neighbours": {"Mn": "3 Mn (1 at 2.29 and 2 at 2.40 Å) and 9 Fe at 2.41 to 2.87 Å [distorted icosahedron]", "Fe1": "12 Mn at 2.75 Å and 4 Fe at 2.86 Å", "Fe2": "7 Fe (3 at 2.54, 1 at 2.86 and 3 at 3.00 Å) and 9 Mn (6 at 2.74 and 3 at 2.87 Å)", "Fe3": "5 Mn (1 at 2.41, 2 at 2.57 and 2 at 2.65 Å) and 8 Fe at 2.54 to 3.00 Å"}, "lowest_mixture_of_other_formulas": [{"formula": "Fe", "share_of_atoms": 0.586}, {"formula": "Mn", "share_of_atoms": 0.414}], "energy_above_that_mixture_meV_per_atom": 180}, "structure": {"cell": {"a": 8.954}, "sites": [["Mn", "24g", 0.0904, 0.0904, 0.2796], ["Fe", "2a", 0, 0, 0], ["Fe", "8c", 0.3154, 0.3154, 0.3154], ["Fe", "24g", 0.1392, 0.1392, 0.5396]], "relaxed_in": "r²SCAN", "before_relaxation": {"source": "a calculated one from the Alexandria database", "space_group": "I-43m", "cell": {"a": 8.606}, "sites": [["Mn", "24g", 0.0906, 0.0906, 0.2811], ["Fe", "2a", 0, 0, 0], ["Fe", "8c", 0.3217, 0.3217, 0.3217], ["Fe", "24g", 0.1444, 0.1444, 0.5351]]}}, "notes_on_the_results": {"notes": ["A non-collinear magnetic order, of which none was calculated, is likely to be lower.", "In its magnetic order, a distortion strains the crystal by up to 0.5% and shifts atoms by up to 0.10 Å, which is averaged out in the structure that is given."]}, "run_times": {"relaxation_and_ground_state": ["The learned potential PET-OMat, first guess at the structure, which DFT may not use (29 atoms): 13 s on 4 vCPUs (AMD EPYC).", "r²SCAN single point, 2 runs (29 atoms, spin-polarised): 26 s (3×3×3 k-mesh) and 4.9 min (6×6×6 k-mesh, light settings) on one H100 GPU.", "r²SCAN single point (29 atoms, 6×6×6 k-mesh, spin-polarised, light settings): 23 min on 32 vCPUs (Intel Xeon).", "r²SCAN single point (58 atoms, 108 k-points, spin-polarised, light settings): 56 min on 4 vCPUs (Intel Xeon Platinum 8488C).", "r²SCAN relaxation, 4 runs (29 atoms, 5×5×5 k-mesh, spin-polarised): from 6 s (6 steps) to 14 s (7 steps) on one H100 GPU, summing to 41 s.", "r²SCAN relaxation, 3 runs (29 atoms, 5×5×5 k-mesh, spin-polarised): from 4.2 min (6 steps) to 6.9 min (9 steps) on 4 vCPUs (Intel Xeon), summing to 16 min.", "r²SCAN single point, 43 runs: from 24 s (29 atoms, 6×6×6 k-mesh, light settings) to 18 min (29 atoms, 6×6×6 k-mesh, spin-polarised, light settings) on 4 vCPUs, summing to 2.9 h.", "r²SCAN single point, 53 runs (spin-polarised): from 14 s (29 atoms, 5×5×5 k-mesh, light settings) to 9.3 min (29 atoms, 6×6×6 k-mesh, light settings) on 16 vCPUs, summing to 2.5 h.", "r²SCAN single point, 6 runs (29 atoms, spin-polarised): from 6 s to 27 s (both of those: 6×6×6 k-mesh, light settings) on one H100 GPU, summing to 79 s.", "r²SCAN single point, with its SCF unconverged (29 atoms, 6×6×6 k-mesh, spin-polarised, light settings): 18 min on 16 vCPUs (AMD EPYC).", "r²SCAN single point with band energies (29 atoms, 294 k-points, bands at 125 k-points, spin-polarised): 12 s on one H100 GPU.", "r²SCAN single point with band energies, 2 runs (29 atoms, 294 k-points, bands at 124 k-points, spin-polarised): 3.5 to 4.8 min each on 16 vCPUs (AMD EPYC).", "Together these used 77 vCPU-hours and 7.6 min of an H100."]}}